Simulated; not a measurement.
{"formula": "Fe3RuIr4", "space_group": "Pmma", "property": "orbital make-up of the electronic states", "method": {"name": "r²SCAN, with Löwdin's projections of the states", "program": "our DFT code", "known_error": "In our tests on 61 crystals, our DFT code and VASP agreed within 0.05 eV on a centre and 1 point on a share nine times in ten, but another choice of orbitals often changes a share by 10 to 60% of itself, and typically moves a centre by 0.1 eV, or by 0.3 for an early metal's d and 0.7 for a metal's p."}, "notes": ["Our DFT code projects the states on free atoms' orbitals, made orthogonal by Löwdin's method, and our own script averages over energy, so counts and shares are approximate.", "A shell's centre is the mean energy of the middle 80% of its filled states, over all its element's atoms, and its marks are the means around their 10% and 90% points. Its count includes its share of the bonds, so a formally empty shell has one too.", "Energies are from the Fermi level, and states are counted down to −12 eV. A shell may have gaps between its marks, so its centre is a mean and needn't be a level. Weight in a distant band can pull a mark far out, and the centre too.", "Densities of states are of both spins, and are converged to about 5%, except beside narrow peaks and in dips. Those at the Fermi level are averaged over about 0.1 eV, so beside a steep edge they take in its tail.", "The rest of the states lies in shells that aren't named, such as most elements' outer s, or in no orbital, as between the atoms. Most metals' empty p shells aren't projected on, so their neighbours' counts and shares take in part of that weight.", "These states are calculated without spin–orbit coupling, which would split Ir 5d.", "The remaining notes are on the crystal's structure and ground state.", "r²SCAN puts the magnetic metals Cr, Fe and Co too low in energy beside many of their compounds, so one that has been made can seem unstable, most of all where that element is among its competing phases.", "r²SCAN can give a metal moments that are too large, or that the real one lacks, and can choose the wrong order."], "caution": "The crystal's structure or ground state is in some doubt; see the notes after the results.", "values": {"filled_shells": {"Fe 3d": {"electrons_per_atom": 6.5, "centre_eV": -3.48, "lower_mark_eV": -5.7, "upper_mark_eV": -1.0}, "Ru 4d": {"electrons_per_atom": 7.2, "centre_eV": -3.22, "lower_mark_eV": -6.1, "upper_mark_eV": -0.6}, "Ir 5d": {"electrons_per_atom": 8.0, "centre_eV": -3.51, "lower_mark_eV": -6.1, "upper_mark_eV": -0.9}}, "states_at_the_fermi_level_per_eV_per_atom": 0.7, "mean_states_per_eV_per_atom_in_ranges_from_the_fermi_level": {"−1.5 to 0 eV": 1.03, "−0.3 to 0 eV": 0.79, "0 to 0.3 eV": 0.7, "0 to 1.5 eV": 1.02}, "shares_at_the_fermi_level_percent": {"Ir 5d": 40, "Fe 3d": 31, "Ru 4d": 19, "the rest": 11}, "states_at_the_fermi_level_per_eV_per_atom_of_its_element": {"Fe 3d": 0.58, "Ru 4d": 1.04, "Ir 5d": 0.56}}, "structure": {"cell": {"a": 8.67, "b": 5.442, "c": 4.555}, "sites": [["Fe", "2a", 0, 0, 0], ["Fe", "2e", 0.25, 0, 0.3592], ["Fe", "2f", 0.25, 0.5, 0.3453], ["Ru", "2b", 0, 0.5, 0], ["Ir", "4h", 0, 0.2486, 0.5], ["Ir", "4k", 0.25, 0.2459, 0.8559]], "relaxed_in": "r²SCAN", "starting_structure": "a calculated one from the Alexandria database"}, "ground_state": {"method": "r²SCAN", "program": "our DFT code", "energy_above_hull_meV_per_atom": 71, "magnetic_order": "antiferromagnetic", "kind_of_order_is_decided_in_this_method": false}, "notes_on_the_results": {"notes": ["Within 1.5 eV of the Fermi level the density of states, per eV and atom and averaged over about 0.1 eV, is highest (1.73) at +1.45 eV. Within 1.5 eV of the Fermi level it is lowest (0.59) at +0.30 eV.", "The remaining notes are on the crystal's structure and ground state.", "The magnetic order is undecided, since the lowest states are too close to rank with confidence."]}, "run_times": {"this_property": ["Our DFT code, r²SCAN single point with density of states (32 atoms, 112 k-points, 768-point k-mesh for the density of states, spin-polarised): 7.6 min on 16 vCPUs (Intel Xeon)."]}}